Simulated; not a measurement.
{"formula": "PrNiO3", "space_group": "R-3c", "property": "magnetic ordering temperature, exchange couplings and magnons", "method": {"name": "r²SCAN linear response, with a classical Monte Carlo", "program": "Our DFT code and UppASD 6.0.2"}, "notes": ["The spins are turned slightly, with all the electrons free to relax, and the energy is mapped on E = −Σ J e·e over pairs of unit vectors, so a positive J favours parallel spins.", "The response leaves out the U with which the crystal was relaxed.", "The Curie–Weiss temperature is much rougher than an ordering temperature, and can have the wrong sign where couplings compete.", "A coupling's neighbours are the number of such pairs that an atom of its first site has, on average.", "The remaining notes are on the crystal's structure and ground state.", "Pr is calculated as trivalent, with its 4f electrons held in the core, so their moment and levels are left out. Its PAW file is pslibrary's, regenerated with an added f projector that was set by agreement with VASP.", "r²SCAN+U can choose the wrong magnetic order, or give one to a crystal that really has none."], "caution": "Some of these results are doubtful; see the notes after them.", "values": {"curie_temperature_without_4f_moments_K": 439, "mean_field_temperature_without_4f_moments_K": 753, "curie_weiss_temperature_without_4f_moments_K": 753, "model_keeps_the_order": true, "magnon_bandwidth_meV": 1000, "spin_wave_stiffness_meV_Å2": 420, "exchange_stiffness_pJ_per_m": 3.0, "mean_spins_with_what_they_induce_μB": {"Ni": 1.0}, "chief_couplings": [{"pair": "Ni–Ni", "distance_Å": 3.83, "neighbours": 6, "J_meV": 42.2}, {"pair": "Ni–Ni", "distance_Å": 5.35, "neighbours": 6, "J_meV": -3.0}, {"pair": "Ni–Ni", "distance_Å": 5.48, "neighbours": 6, "J_meV": -3.4}, {"pair": "Ni–Ni", "distance_Å": 7.65, "neighbours": 6, "J_meV": -3.6}]}, "structure": {"cell": {"a": 5.477, "c": 12.936}, "sites": [["Pr", "6a", 0, 0, 0.25], ["Ni", "6b", 0, 0, 0], ["O", "18e", 0.4394, 0, 0.25]], "relaxed_in": "r²SCAN+U (U = 2.4 eV on Ni)", "starting_structure": "a calculated one from the Materials Project"}, "ground_state": {"method": "r²SCAN+U", "program": "our DFT code", "energy_above_hull_meV_per_atom": 0, "magnetic_order_without_4f_moments": "ferromagnetic"}, "notes_on_the_results": {"notes": ["An oxide or a halide without a gap is often a false metal, whose couplings can be far from the real crystal's.", "In this calculation it is a metal. The 4f spins of Pr are left out, since those electrons are held in the core. So these results are for the other spins alone. In the real crystal the 4f spins couple to those, which can change the order, its temperature and its magnons, most where the other spins' own couplings are weak.", "All of one atom's couplings add up to: Ni +195 meV. The model fades them out between 12 and 24 Å, and each sum is of the faded ones, though the chief couplings are given whole.", "In the model this order is stable against every small turn, so no spiral, canting or other order lies lower.", "Moments this small change their size as they turn, which the model leaves out, so the temperatures may be wrong by a factor of two or more.", "The magnons are from linear spin-wave theory without anisotropy. The higher magnons would be broadened by the electrons' spin flips. The model holds these small moments at a fixed size, so its magnons may be far off.", "The response is on a k-mesh of 729 points, with a smearing of 0.1 eV.", "A metal's distant couplings converge slowly. In our test on 142 metals of up to 16 atoms, by the force theorem, a k-mesh 1.5 times as fine, with the couplings faded out by 36 Å, changed the mean-field temperature by a median 1%. It changed those stiffnesses and magnon speeds that we would give as values by a median 3%, and one in ten by over 14%, and it reversed the order's stability against small turns in 9 of the metals.", "The remaining notes are on the crystal's structure and ground state.", "The Ni ions lie on a symmetry axis and, by a rough count from the net moment, may have their d level partly filled, and no run started from a Jahn–Teller distortion that alternates from ion to ion. So r²SCAN+U could have missed a gap that needs such a distortion, or an order of the orbitals or charges.", "The crystal comes out as a metal with its U, which suits insulators: a U favours moments, and an order of charges or orbitals that would open a gap can be missed."]}, "run_times": {"this_property": ["Our DFT code, r²SCAN single point (10 atoms, 5×5×5 k-mesh, spin-polarised, light settings): 10 s on 4 vCPUs (AMD EPYC).", "Our DFT code, r²SCAN single point with exchange couplings (10 atoms, 9×9×9 k-mesh, spin-polarised): 6.5 min on 4 vCPUs (Intel Xeon).", "UppASD, classical Heisenberg Monte Carlo temperature scan with the model's ground state and spin waves (2 spins and 1,026 couplings per cell, supercells of some thousands of spins): 5.3 min on 2 vCPUs (AMD EPYC).", "Together these used 37 vCPU-minutes."]}}